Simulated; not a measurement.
{"formula": "CsGdCoO3", "space_group": "Cmcm", "property": "electric field gradients and quadrupole couplings", "method": {"name": "r²SCAN+U (U = 2.3 eV on Co)", "program": "dft", "known_error": "In our tests on 74 crystals, none a known magnet or with a U, 83 quadrupole couplings lay typically 10% from the measured ones, but small ones can be far off, and in four salts with nearly degenerate d orbitals Fe's Mössbauer splittings were mostly 1.6 to 3 times too large."}, "notes": ["The gradients are for atoms at rest. Vzz is the tensor's principal value of largest size. A coupling is the size of eQVzz/h, for the isotope's tabulated quadrupole moment Q (Stone, IAEA, INDC(NDS)-0833, 2021). A site's number counts its element's sites in the structure's order.", "Spin–orbit coupling is left out, which can move the gradients at and beside Gd. In our tests it moved some heavy elements' by next to nothing, and Bi's in Bi₂Se₃ by over half.", "The gradient at Gd is less sure than the known error says: in our tests on three metals, Gd's was 0.4 to 1.6 times the measured one.", "The gradients are those of the magnetic state, whose order, uneven filling of the orbitals or slight distortion can give a site a gradient or an asymmetry that the structure's symmetry forbids. Where it makes a site's atoms differ, the largest is given. An NQR line leaves out the hyperfine field of that order, which would split it.", "The remaining notes are on the crystal's structure and ground state.", "In our tests on oxides, the gap in r²SCAN with a U missed measured ones by 0.5 eV on average, and was about as often too wide as too narrow.", "r²SCAN+U can choose the wrong magnetic order, or give one to a crystal that really has none."], "caution": "The crystal's structure or ground state is in some doubt; see the notes after the results.", "structure": {"cell": {"a": 3.608, "b": 13.264, "c": 9.322}, "sites": [["Cs", "4c", 0, 0.2725, 0.25], ["Gd", "4a", 0, 0, 0], ["Co", "4c", 0, 0.5471, 0.25], ["O", "4c", 0, 0.9704, 0.25], ["O", "8f", 0, 0.3974, 0.5595]], "relaxed_in": "r²SCAN+U (U = 2.3 eV on Co)", "starting_structure": "a calculated one from the Open Quantum Materials Database"}, "values": {"sites": {"Cs": {"Vzz_1e21_V_per_m2": 8.92, "asymmetry": 0.17, "isotope": "133Cs", "quadrupole_coupling_size_MHz": 0.74, "highest_NQR_line_MHz": 0.158}, "Gd": {"Vzz_1e21_V_per_m2": 21.4, "asymmetry": 0.61, "isotope": "155Gd", "quadrupole_coupling_size_MHz": 656, "highest_NQR_line_MHz": 348}, "Co": {"Vzz_1e21_V_per_m2": 9.18, "asymmetry": 0.49, "Vzz_axis": "along b", "isotope": "59Co", "quadrupole_coupling_size_MHz": 93.3, "highest_NQR_line_MHz": 19.5}, "O1": {"Vzz_1e21_V_per_m2": 4.57, "asymmetry": 0.66, "isotope": "17O", "quadrupole_coupling_size_MHz": 2.83, "highest_NQR_line_MHz": 0.791}, "O2": {"Vzz_1e21_V_per_m2": 4.58, "asymmetry": 0.33, "isotope": "17O", "quadrupole_coupling_size_MHz": 2.84, "highest_NQR_line_MHz": 0.834}}}, "ground_state": {"method": "r²SCAN+U", "program": "dft", "energy_above_hull_meV_per_atom": 32, "magnetic_order": "ferrimagnetic", "kind_of_order_is_decided_in_this_method": false}, "notes_on_the_results": {"notes": ["By Löwdin's projections, Co's d orbitals hold 7.27 electrons, and dxy + dx²−y² − (dxz + dyz)/2 − dz² is +0.08, with z along the axis of Vzz. These counts move charge from anions to cations, so they compare only between sites with like neighbours, and to about 0.03 electron. A positive imbalance makes Vzz more positive, but uneven p orbitals, which aren't counted, often outweigh it.", "The remaining notes are on the crystal's structure and ground state.", "The magnetic order is undecided, since the lowest states are too close to rank with confidence.", "The electrons with a U may settle in several states, and this is the lowest that a search found in this cell."]}, "run_times": {"this_property": ["r²SCAN+U single point with electric field gradients (12 atoms, 160 k-points, spin-polarised): 75 s on 4 vCPUs (Intel Xeon).", "r²SCAN+U single point (12 atoms, 160 k-points, spin-polarised): 98 s on 4 vCPUs (Intel Xeon).", "Together these used 12 vCPU-minutes."]}}